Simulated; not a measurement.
{"formula": "Pd(NH3)2(NO2)2", "space_group": "P-1", "property": "electric field gradients and quadrupole couplings", "method": {"name": "r²SCAN+rVV10", "program": "dft", "known_error": "In our tests on 74 crystals, 83 quadrupole couplings of various elements lay typically 10% from the measured ones, and within 25% four times in five, though small ones can be far off."}, "notes": ["The gradients are for atoms at rest. Vzz is the tensor's principal value of largest size. A coupling is the size of eQVzz/h, for the isotope's tabulated quadrupole moment Q (Stone, IAEA, INDC(NDS)-0833, 2021). A site's number counts its element's sites in the structure's order.", "Our tests had no ²H, and no ¹⁴N in a molecule. Where water or a CH₃, NH₃ or NH₄ group turns, a measured coupling is an average, and can be far smaller.", "The remaining notes are on the crystal's structure and ground state.", "In a crystal of molecules, the gap in r²SCAN+rVV10 was typically 35 to 45% narrower than by G₀W₀ in our tests."], "values": {"sites": {"Pd": {"Vzz_1e21_V_per_m2": null}, "O1": {"Vzz_1e21_V_per_m2": -19.6, "asymmetry": 0.72, "isotope": "17O", "quadrupole_coupling_size_MHz": 12.1, "highest_NQR_line_MHz": 3.36}, "O2": {"Vzz_1e21_V_per_m2": -20.1, "asymmetry": 0.62, "isotope": "17O", "quadrupole_coupling_size_MHz": 12.5, "highest_NQR_line_MHz": 3.51}, "N1": {"Vzz_1e21_V_per_m2": -7.34, "asymmetry": 0.21, "Vzz_axis": "at 59° to its shortest bond (to O)", "isotope": "14N", "quadrupole_coupling_size_MHz": 3.63, "highest_NQR_line_MHz": 2.91}, "N2": {"Vzz_1e21_V_per_m2": -2.75, "asymmetry": 0.1, "Vzz_axis": "at 68° to the line to its nearest atom, an H", "isotope": "14N", "quadrupole_coupling_size_MHz": 1.36, "highest_NQR_line_MHz": 1.05}, "H1": {"Vzz_1e21_V_per_m2": 3.13, "asymmetry": 0.06, "isotope": "2H", "quadrupole_coupling_size_MHz": 0.216, "highest_NQR_line_MHz": 0.166}, "H2": {"Vzz_1e21_V_per_m2": 3.22, "asymmetry": 0.06, "isotope": "2H", "quadrupole_coupling_size_MHz": 0.223, "highest_NQR_line_MHz": 0.17}, "H3": {"Vzz_1e21_V_per_m2": 3.22, "asymmetry": 0.05, "isotope": "2H", "quadrupole_coupling_size_MHz": 0.223, "highest_NQR_line_MHz": 0.17}}}, "structure": {"cell": {"a": 5.028, "b": 5.232, "c": 6.185, "alpha": 87.53, "beta": 116.88, "gamma": 98.96}, "sites": [["Pd", "1a", 0, 0, 0], ["O", "2i", 0.229, 0.3872, 0.7678], ["O", "2i", 0.3126, 0.0113, 0.7141], ["N", "2i", 0.2068, 0.1505, 0.8014], ["N", "2i", 0.2251, 0.2975, 0.2549], ["H", "2i", 0.0776, 0.417, 0.2456], ["H", "2i", 0.3085, 0.2224, 0.4241], ["H", "2i", 0.4003, 0.403, 0.2339]], "relaxed_in": "r²SCAN+rVV10", "starting_structure": "a calculated one from the Materials Project"}, "ground_state": {"method": "r²SCAN+rVV10", "program": "dft", "energy_above_hull_meV_per_atom": 297, "magnetic_order": "none"}, "notes_on_the_results": {"notes": ["In 10²¹ V/m², Vzz comes out as +6.5 (asymmetry 0.49) at Pd. That isn't given as a value, since it's what is left of large parts that cancel, on which our codes have disagreed.", "By Löwdin's projections, N1's p orbital along the axis of Vzz holds 1.31 electrons, and the two across it 0.99 each on average; N2's p orbital along the axis of Vzz holds 1.58 electrons, and the two across it 1.37 each on average. These counts move charge from anions to cations, so they compare only between sites with like neighbours, and to about 0.03 electron. In our tests such counts followed large changes of a gradient, but not always those of about 10%."]}, "run_times": {"this_property": ["r²SCAN+rVV10 single point with electric field gradients (15 atoms, 294 k-points): 9 s on 16 vCPUs (Intel Xeon).", "r²SCAN+rVV10 single point (15 atoms, 294 k-points): 9 s on 16 vCPUs (Intel Xeon).", "Together these used 4.8 vCPU-minutes."]}}